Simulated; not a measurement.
{"material": "amorphous Hf₆₃Si₂₀La₁₇ oxide", "family": "amorphous high-κ oxides", "design": {"base": "Hf", "second": "La", "second_percent": 17, "third": "Si", "third_percent": 20, "fourth": null, "fourth_percent": 0, "nitrogen": 0}, "nominal_atomic_percent": {"Hf": 21.61, "La": 5.83, "O": 65.69, "Si": 6.86}, "method": "One cell of this glass, which learned potentials quenched from the melt and DFT then relaxed. One cell's values scatter about the glass's. Springs kept the hot anions from pairing. So fast a quench leaves more disorder than a real glass has, and the composition may really crystallise or unmix. VASP then calculated the cells in r²SCAN+rVV10 at one k-point, without spin. A cell counts as relaxed if no force is over 0.15 eV/Å. A learned potential proposes how the ions follow a strain or a field, and directions in which it slides are pinned. That can leave one cell's modulus a fifth too high. The moduli are Voigt's averages, an upper bound. Neighbours are counted within 1.32 times the cation's usual distance to its three nearest anions, and their means are over the cations. The mean bond length averages each kind of bond's median. The formation energy is from the elements' crystals and molecules, whose runs had their own cutoff and k-meshes, with no correction. The electrons' responses are plain r²SCAN's. The spectrum is of independent electrons on a finer mesh, with the empty bands raised by HSE06's shift. Tauc's line is fitted where α is 30,000 to 200,000 per cm, and no gap is given where it ends well below the cells' lowest transitions. The index is at 633 nm, from ε∞ in a finite field, with that spectrum's dispersion.", "check_against_measurements": {"summary": "Against measurements on dense films and bulk glasses of oxides and oxynitrides, this method's mean error, and its root-mean-square error in a change, were: density 1% low and 5% (45 cases); Young's modulus 18% low and 21% (29 cases); index 1% high and 3% (34 cases); dielectric constant κ 3% low and 37% (76 cases); Tauc gap 13% low and 23% (31 cases, and 1 with no value). Over amorphous materials of all sorts, they were 1% high and 2% for 50 bond lengths, and 1% high and 13% for 53 coordination numbers. No formation energy or thermal conductivity was compared.", "properties": {"density": {"bar": "met", "least_change_taken_as_resolved": "12%"}, "Young's modulus": {"bar": "missed, with an error in a change of 21% (23% among films), against a bar of 11% and 64% for predicting no change", "least_change_taken_as_resolved": "26%"}, "refractive index": {"bar": "missed, with an error in a change of 4.1% among films, against a bar of 3.5% and 19% for predicting no change", "least_change_taken_as_resolved": "7%"}, "dielectric constant κ": {"bar": "missed, with an error in a change of 37% (45% among films), against a bar of 15% and 90% for predicting no change", "least_change_taken_as_resolved": "57%"}, "Tauc gap": {"bar": "missed, with an error in a change of 23%, against a bar of 9% and 39% for predicting no change", "least_change_taken_as_resolved": "26%"}, "mean bond length": {"bar": "missed, with an error in a change of 2.7% among films, against a bar of 2% and 22% for predicting no change", "least_change_taken_as_resolved": "4%"}, "mean coordination number": {"bar": "missed, with an error in a change of 13% (15% among films), against a bar of 10% and 69% for predicting no change", "least_change_taken_as_resolved": "17%"}}}, "atoms_in_the_cell": {"Hf": 22, "La": 6, "O": 67, "Si": 7}, "density_g_per_cm3": 7.371, "youngs_modulus_gpa": 109.338, "mean_coordination": 6.0, "mean_bond_length_angstrom": 2.117, "formation_energy_ev_per_atom": -3.594, "static_dielectric_constant": 17.403, "refractive_index": 1.956, "tauc_gap_ev": 5.818, "bulk_modulus_gpa": 101.017, "shear_modulus_gpa": 41.428, "electronic_dielectric_constant": 3.731, "hse06_gap_between_levels_at_gamma_ev": 5.372, "failures": [], "structure_from_the_learned_potential": {"cubic_cell_side_angstrom": 11.086, "positions_angstrom": {"Hf": [[6.9, 0.388, 5.7], [6.672, 5.966, 0.349], [3.799, 4.666, 1.364], [10.608, 7.0, 8.887], [4.129, 3.918, 9.31], [6.023, 7.899, 6.432], [9.379, 8.582, 5.624], [10.286, 4.701, 5.937], [7.604, 9.283, 9.576], [9.675, 1.941, 7.538], [6.21, 1.408, 8.822], [2.751, 0.69, 9.798], [4.543, 5.008, 5.595], [0.501, 5.805, 0.852], [2.205, 3.33, 6.707], [4.126, 10.41, 1.973], [0.753, 3.36, 9.964], [1.363, 9.739, 3.729], [7.434, 5.049, 8.023], [4.089, 2.066, 3.448], [3.664, 7.384, 3.09], [0.945, 9.748, 7.76]], "La": [[0.589, 1.607, 1.96], [10.415, 9.358, 0.465], [2.876, 8.231, 10.459], [7.053, 2.319, 1.691], [7.216, 6.055, 3.529], [3.771, 10.666, 5.978]], "O": [[5.065, 3.542, 2.489], [2.74, 10.795, 8.064], [10.918, 0.377, 7.048], [2.432, 6.169, 1.275], [10.459, 7.105, 1.992], [7.576, 1.783, 10.484], [7.586, 7.375, 1.716], [3.472, 6.078, 9.008], [5.868, 9.38, 2.255], [8.548, 10.305, 5.502], [5.889, 9.71, 5.697], [0.601, 5.39, 3.02], [9.501, 5.812, 7.503], [1.855, 1.524, 5.905], [7.977, 9.752, 0.628], [7.285, 8.302, 7.884], [7.913, 1.14, 7.462], [4.071, 3.89, 7.311], [6.209, 10.619, 9.376], [1.609, 7.645, 3.56], [7.703, 1.941, 4.507], [3.552, 10.569, 0.026], [5.929, 5.871, 7.043], [10.345, 2.299, 5.603], [9.297, 8.008, 9.878], [2.287, 2.682, 8.66], [0.18, 3.638, 7.553], [5.251, 0.89, 4.488], [10.491, 6.505, 4.972], [5.126, 1.082, 1.812], [0.163, 3.771, 0.794], [0.895, 10.237, 1.857], [1.59, 7.665, 8.097], [2.753, 5.809, 6.448], [4.467, 1.902, 9.767], [7.691, 5.745, 9.785], [1.266, 1.519, 10.828], [9.154, 10.829, 9.658], [8.878, 4.39, 4.426], [6.253, 8.106, 10.847], [1.085, 4.178, 5.109], [3.57, 3.288, 5.035], [3.194, 5.443, 3.794], [7.768, 7.473, 5.298], [10.367, 8.567, 7.393], [3.483, 8.503, 1.455], [2.762, 0.574, 3.055], [10.559, 8.693, 3.959], [9.576, 1.088, 0.922], [6.298, 3.563, 8.663], [9.999, 2.23, 9.539], [3.48, 9.337, 3.814], [0.047, 5.273, 9.851], [1.082, 9.972, 9.757], [8.44, 3.589, 6.708], [6.375, 4.166, 5.051], [0.194, 0.361, 4.159], [5.104, 6.859, 4.682], [2.683, 3.985, 10.808], [5.16, 4.7, 10.917], [5.063, 6.271, 1.917], [1.549, 9.764, 5.811], [0.665, 7.496, 10.72], [2.303, 3.376, 2.658], [5.44, 0.965, 7.05], [7.5, 4.628, 1.55], [4.058, 8.041, 7.226]], "Si": [[7.796, 3.398, 5.134], [9.075, 1.146, 10.48], [6.868, 8.744, 1.193], [2.999, 6.862, 7.655], [0.334, 1.057, 5.578], [0.044, 7.062, 3.521], [1.823, 4.556, 3.699]]}}, "structure_relaxed_by_dft": {"cubic_cell_side_angstrom": 11.074, "positions_angstrom": {"Hf": [[6.889, 0.388, 5.694], [6.677, 5.969, 0.353], [3.806, 4.669, 1.358], [10.599, 6.996, 8.882], [4.142, 3.931, 9.298], [6.019, 7.875, 6.425], [9.371, 8.555, 5.618], [10.28, 4.685, 5.931], [7.596, 9.266, 9.567], [9.658, 1.945, 7.537], [6.204, 1.413, 8.797], [2.756, 0.709, 9.775], [4.536, 4.996, 5.593], [0.521, 5.8, 0.844], [2.202, 3.332, 6.706], [4.105, 10.404, 1.975], [0.752, 3.359, 9.949], [1.351, 9.732, 3.732], [7.437, 5.063, 8.016], [4.082, 2.07, 3.45], [3.659, 7.376, 3.082], [0.919, 9.75, 7.759]], "La": [[0.598, 1.61, 1.952], [10.397, 9.343, 0.489], [2.871, 8.26, 10.437], [7.035, 2.319, 1.663], [7.187, 6.037, 3.526], [3.768, 10.638, 5.99]], "O": [[5.066, 3.542, 2.49], [2.751, 10.729, 8.081], [10.893, 0.38, 7.042], [2.448, 6.177, 1.291], [10.462, 7.107, 1.976], [7.575, 1.777, 10.456], [7.591, 7.378, 1.726], [3.468, 6.071, 8.995], [5.857, 9.382, 2.269], [8.546, 10.284, 5.503], [5.884, 9.705, 5.734], [0.612, 5.393, 3.01], [9.495, 5.804, 7.495], [1.851, 1.518, 5.905], [7.952, 9.755, 0.621], [7.268, 8.22, 7.907], [7.898, 1.139, 7.447], [4.069, 3.885, 7.303], [6.196, 10.598, 9.327], [1.611, 7.64, 3.56], [7.706, 1.934, 4.504], [3.548, 10.576, 0.022], [5.914, 5.854, 7.037], [10.337, 2.315, 5.608], [9.288, 8.005, 9.877], [2.287, 2.663, 8.654], [0.19, 3.643, 7.555], [5.243, 0.874, 4.475], [10.481, 6.494, 4.962], [5.108, 1.09, 1.808], [0.161, 3.77, 0.793], [0.928, 10.214, 1.846], [1.578, 7.661, 8.087], [2.722, 5.776, 6.448], [4.468, 1.907, 9.758], [7.71, 5.729, 9.788], [1.285, 1.531, 10.828], [9.137, 10.805, 9.631], [8.869, 4.383, 4.42], [6.24, 8.09, 10.845], [1.078, 4.166, 5.097], [3.552, 3.284, 5.032], [3.198, 5.435, 3.788], [7.753, 7.464, 5.288], [10.352, 8.548, 7.387], [3.516, 8.492, 1.44], [2.751, 0.587, 3.062], [10.546, 8.684, 3.946], [9.586, 1.059, 0.911], [6.294, 3.569, 8.649], [9.999, 2.218, 9.531], [3.46, 9.334, 3.801], [0.063, 5.27, 9.84], [1.034, 9.981, 9.747], [8.424, 3.584, 6.71], [6.36, 4.149, 5.041], [0.173, 0.371, 4.145], [5.099, 6.849, 4.679], [2.684, 3.997, 10.796], [5.174, 4.703, 10.904], [5.073, 6.265, 1.917], [1.514, 9.789, 5.803], [0.672, 7.488, 10.701], [2.306, 3.372, 2.651], [5.418, 0.993, 7.026], [7.498, 4.623, 1.557], [4.042, 8.021, 7.192]], "Si": [[7.788, 3.393, 5.136], [9.073, 1.132, 10.458], [6.855, 8.74, 1.205], [2.979, 6.852, 7.64], [0.327, 1.056, 5.572], [0.048, 7.051, 3.513], [1.827, 4.549, 3.697]]}}, "run_times": ["melt and quench on the learned potential PET-MAD-S 1.6 (with VASP's single points, to correct its pressure), 6 runs (102 atoms): 9,183 to 26,811 s each on 4 vCPUs (AMD EPYC).", "r²SCAN+rVV10 relaxation in VASP, 6 runs (102 atoms): 401 to 1,119 s each on 16 vCPUs (AMD EPYC, Intel Xeon).", "r²SCAN response to a field in VASP, 4 runs (102 atoms): 1,746 to 4,422 s each on 16 vCPUs (AMD EPYC, Intel Xeon).", "r²SCAN+rVV10 force constants in VASP, 4 runs (102 atoms): 699 to 1,296 s each on 16 vCPUs (AMD EPYC, Intel Xeon).", "r²SCAN+rVV10 elastic constants in VASP, 6 runs (102 atoms): 1,712 to 2,315 s each on 16 vCPUs (AMD EPYC, Intel Xeon).", "HSE06 levels in VASP, 4 runs (102 atoms): 267 to 445 s each on 16 vCPUs (AMD EPYC).", "r²SCAN optical spectrum in VASP, 4 runs (102 atoms): 586 to 1,234 s each on 16 vCPUs (AMD EPYC, Intel Xeon)."]}